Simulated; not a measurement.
{"formula": "CrSnMoO6", "space_group": "P4_2nm", "property": "a calculation that gave no result", "of": {"calculation": "a search for hops corrected by DFT", "settings": {"ion": "O", "by": "vacancy", "directions": 1}}, "method": {"name": "a search for hops corrected by DFT, for the crystal as relaxed in r²SCAN+U (U = 1 eV on Cr and 2.7 eV on Mo)", "program": "UPET 0.3.1, and the DFT code"}, "notes": ["The remaining notes are on the crystal's structure and ground state.", "The gap in r²SCAN+U may be too narrow, but a U on Mo or W can also open a gap in a crystal that is really a metal.", "r²SCAN+U can choose the wrong magnetic order, or give one to a crystal that really has none."], "caution": "The crystal's structure or ground state is in some doubt; see the notes after the results.", "structure": {"cell": {"a": 4.62, "c": 9.352}, "sites": [["Cr", "2a", 0, 0, 0], ["Sn", "2a", 0, 0, 0.3334], ["Mo", "2a", 0, 0, 0.6665], ["O", "4c", 0.1878, 0.1878, 0.8334], ["O", "4c", 0.1976, 0.1976, 0.5047], ["O", "4c", 0.2024, 0.2024, 0.1626]], "relaxed_in": "r²SCAN+U (U = 1 eV on Cr and 2.7 eV on Mo)", "starting_structure": "a calculated one from the Alexandria database"}, "ground_state": {"method": "r²SCAN+U", "program": "dft", "energy_above_hull_meV_per_atom": 15, "magnetic_order": "ferromagnetic"}, "notes_on_the_results": {"notes": ["No barrier is given for O by vacancies, since one candidate hop's saddle wasn't reached or wasn't sought, and the learned potential's rough energy halfway along it, 1.96 eV in this supercell, leaves open that this hop gives a lower path, once 0.78 eV is allowed for that energy's error. The search ran in the learned potential PET-OMat, in a supercell of 72 atoms that repeats every 9.2 Å, with the crystal's lattice held. The vacancy is made by removing O²⁻, against a uniform background charge. As the potential relaxes it in this supercell, without DFT, the vacancy is lowest at O1. It is 0.10 eV higher at O2 and 0.34 eV higher at O3. In r²SCAN+U, O3 is the lowest, and O2 is 0.03 eV higher and O1 is 1.06 eV higher. Energies are counted from the vacancy's lowest form, and the potential's values, in the same supercell, are in brackets. Those values and all of the potential's other figures below come from structures that the potential relaxed and DFT didn't. The potential's figures are counted from its own lowest form, which it puts 0.34 eV below the one that is lowest in r²SCAN+U. The vacancy's hops calculated in r²SCAN+U are one from O3 to O2, of 2.76 Å, with its saddle at 1.01 eV (1.37); one from O3 to O1, of 2.80 Å, at 1.03 eV (1.42); one from O3 to O1, of 2.91 Å, at 1.44 eV (1.71); one from O2 to O1, of 2.90 Å, at 1.71 eV (1.56). The potential's own energies, on structures that it relaxed and DFT didn't, give 1.56 eV in this supercell. Taken as they stand, DFT's give a path in the ab plane at 1.44 eV. That figure is at best an upper limit, and doesn't count as a value. In the supercell the potential has 1.56 eV for the saddle that limits its own easiest path, and on the same structures, with no atom moved, a second potential, MACE-MPA-0, has 1.03 eV.", "The remaining notes are on the crystal's structure and ground state.", "The gap depends on the magnetic order: on the k-points of the final runs in r²SCAN+U, an order with opposed spins at +1.6 meV per Cr or Mo atom has a gap about 0.4 eV wider than the given order's."]}, "run_times": {"this_calculation": ["The learned potential PET-OMat, relaxations and nudged elastic bands for a vacancy's hops, then single points of the smaller cell in MACE-MPA-0 (71 atoms, at least 7 paths, minima and saddles relaxed again with 287 atoms): 17 min on 16 vCPUs (AMD EPYC).", "The learned potential PET-OMat, finite-difference Hessian to precondition DFT's steps, 7 runs (71 atoms): 43 to 72 s each on 4 vCPUs (AMD EPYC), summing to 7.7 min.", "r²SCAN+U single point, 33 runs (71 atoms, 1 k-point, spin-polarised, charged cell): 29 s to 2.5 min each on 4 vCPUs, summing to 34 min.", "Together these used 7.2 vCPU-hours."]}}